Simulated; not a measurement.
{"property": "formation energy and charge levels of a defect in a 2D semiconductor or insulator", "host": "monolayer WSSe (Janus 2H)", "formula": "WSSe", "defect": "C on a site of Se", "symbol": "C_Se", "series": ["Atoms on a site of Se, in monolayer WSSe, with what is put in changing", "Monolayers with C on the site of an anion, with the host changing"], "method": "Plane-wave PAW DFT in our DFT code, on a free-standing monolayer that repeats only in its plane, with no symmetry and no vibrations. r²SCAN+rVV10 made 64 rough relaxations in a cell of 48 sites at one k-point, from different sites, remade bonds, random moves and net spins, and from the lowest neutral shapes among 120 relaxations in the learned potential PET-MAD and in another. r²SCAN+rVV10 relaxed the lowest few at each charge in the main cell of 108 sites at Γ, and HSE06, which has no dispersion here, relaxed the lowest few of those, and each charge's shape at the next. r²SCAN+rVV10 also tried HSE06's lowest. rev-vdW-DF2 relaxed only r²SCAN+rVV10's lowest, or failing that HSE06's. Each of these three functionals has its own lattice, which is held. Forces were brought under 0.025 eV/Å. The charges from −2 to +2 were tried. The screened hybrid is a single point on HSE06's structure. It is r²SCAN with a share of exact exchange that follows the sheet's calculated screening, from 7% at short range to 100% at long range. Spin–orbit coupling is only in the values that name it, which are single points with any moment along the normal. Each listed charge's lowest state in the main cell was tested by our DFT code's search for lower electronic states. A charged cell is corrected to a lone defect by our own form of the dielectric-slab correction (after Komsa and others, Phys. Rev. X 4, 031044), with r²SCAN+rVV10's static polarisabilities and the far atoms' potentials.", "lab_check_and_known_error": "This kind missed its lab check for levels, sites and ionisation energies, and passed it for the type of doping. The levels were measured by tunnelling in Mo and W dichalcogenides on substrates, while these sheets are free, and are themselves uncertain by 0.1 to 0.35 eV. With spin–orbit shifts added, HSE06's one-electron levels missed 21 measured depths by 0.30 eV on average (14% of the gap, against a mark of 10%), mostly by being shallower, and ordered 87% of clearly different pairs rightly. Its charge transition levels missed 12 by 0.29 eV (15%), the screened hybrid's by 0.27 (14%), and both ordered only 55% rightly. HSE06 had the measured type of doping in 24 of 26 cases, and the site, shape or spin in 10 of 14, some of them measured on thicker crystals, and two hosts' ionisation energies missed by 3% on average. Before doubtful measurements were set aside those were 25 of 29, 10 of 15 and, for three hosts, 6%. No formation energy was checked against a measurement. In r²SCAN+rVV10, and mostly in Mo and W dichalcogenides, a cell about twice as large moved formation energies and levels by 0.02 eV on average (under 1% of the mean energy or gap), though a shallow carrier's can move by 0.2. In that functional VASP repeated 49 formation energies to 0.02 eV on average (0.7% of their mean size), and 99 levels to under 0.01 eV (0.3% of the gap). In 59 cases from across this kind, a search with three times the starts found an HSE06 state that was over 0.1 eV lower (4% of a typical gap) at 10 of 195 charges, by up to 0.85 eV, though at none in a Mo or W dichalcogenide.", "definitions": "A defect counts as named while its guests stay near their sites and no other atom leaves its own by most of a bond. Other defects of the same atoms, such as swaps, weren't searched in full. Charge transition levels are thermodynamic, between the lowest shapes and spins found at each charge, and include the weakly screened energy of charging a sheet in vacuum. Of the band gaps, only the screened hybrid's and G₀W₀'s have that energy too, so a level just beyond another method's edge (a negative depth) can be inside a free sheet's gap. The screened hybrid's depths can be a few tenths of an eV too large, as its gap is mostly wider than G₀W₀'s and lacks spin–orbit coupling. A substrate or a dielectric would narrow the gap, and make donors and acceptors shallower. A carrier spreads over the cell if its mean weight on the outer half of the atoms is over 60% of that on all. A charge that is only such a carrier isn't counted, and a method that doesn't hold a charge has no value for its levels. A defect that is positive at mid-gap acts as a donor, and one that is negative as an acceptor, while a neutral one may still be a deep trap. There two charges are given where a level lies within 0.1 eV, and a neutral defect's spread carrier counts as given up. The screening length is 2π times the in-plane polarisability. One-electron levels are Kohn–Sham eigenvalues above that method's valence band, aligned by the far atoms with no charge correction. They're among the ten bands on either side of the last filled one, less those that spread over the cell. Without spin or spin–orbit coupling each holds two electrons. HSE06's solid reservoirs have r²SCAN+rVV10's cells, which are scaled to its own minimum unless they hold layers, chains or molecules. In a limit that is rich in one of the host's elements, the monolayer sets the other's, and no further compound is considered. A method in which the monolayer is unstable against its elements has no such limits. Heights count from the bent sheet, and nearest atoms are in Å from the defect's middle, with z along the normal. Moments are Hirshfeld's. A small v is a vacancy.", "notes": ["At the charge +2, r²SCAN+rVV10 didn't hold a further hole at the defect.", "At the charge +1, HSE06 didn't hold a further hole at the defect."], "host_values": {"vacuum": "Energies count from the mean of the two faces' vacuum levels. In HSE06 that of the S face, at positive z, lies 0.74 eV above the Se face's.", "lattice_constants_Å": {"HSE06": [3.222], "r²SCAN+rVV10": [3.234], "rev-vdW-DF2": [3.238]}, "bonds_in_HSE06_Å": {"W–S": [2.41], "W–Se": [2.52]}, "band_gap_eV": {"HSE06": 2.24, "screened hybrid": 2.76, "r²SCAN+rVV10": 1.85, "rev-vdW-DF2": 1.74, "r²SCAN+rVV10 with spin–orbit coupling": 1.58, "G₀W₀ from r²SCAN, on HSE06's structure": 2.54}, "valence_band_from_the_vacuum_eV": {"HSE06": -5.82, "screened hybrid": -6.12, "r²SCAN+rVV10": -5.67, "rev-vdW-DF2": -5.64, "r²SCAN+rVV10 with spin–orbit coupling": -5.43}, "static_screening_length_in_r²SCAN+rVV10_Å": 41.2, "formation_energy_eV_per_formula_unit": {"HSE06": -2.31, "r²SCAN+rVV10": -2.05, "rev-vdW-DF2": -1.95}}, "formation_energy_when_neutral_eV": {"from graphite and solid Se (P3_121)": {"HSE06": 3.26, "r²SCAN+rVV10": 3.05, "rev-vdW-DF2": 2.86}}, "charge_with_the_Fermi_level_at_mid_gap": {"HSE06": "0", "screened hybrid": "0", "r²SCAN+rVV10": "0", "rev-vdW-DF2": "0"}, "charges_stable_within_the_gap": {"HSE06": [0, -1], "screened hybrid": [0, -1]}, "charge_transition_levels": [{"transition": "(0/-1)", "from_the_vacuum_eV": {"HSE06": -4.47, "screened hybrid": -4.53, "r²SCAN+rVV10": -4.5, "rev-vdW-DF2": -4.46, "r²SCAN+rVV10 with spin–orbit coupling": -4.48}, "above_the_valence_band_eV": {"HSE06": 1.35, "screened hybrid": 1.59, "r²SCAN+rVV10": 1.17, "rev-vdW-DF2": 1.18, "r²SCAN+rVV10 with spin–orbit coupling": 0.94}, "below_the_conduction_band_eV": {"HSE06": 0.89, "screened hybrid": 1.18, "r²SCAN+rVV10": 0.68, "rev-vdW-DF2": 0.57, "r²SCAN+rVV10 with spin–orbit coupling": 0.64}}, {"transition": "(-1/-2)", "from_the_vacuum_eV": {"HSE06": -3.14, "screened hybrid": -3.17, "r²SCAN+rVV10": -3.23, "rev-vdW-DF2": -3.36, "r²SCAN+rVV10 with spin–orbit coupling": -3.23}, "above_the_valence_band_eV": {"HSE06": 2.68, "screened hybrid": 2.94, "r²SCAN+rVV10": 2.44, "rev-vdW-DF2": 2.28, "r²SCAN+rVV10 with spin–orbit coupling": 2.2}, "below_the_conduction_band_eV": {"HSE06": -0.44, "screened hybrid": -0.18, "r²SCAN+rVV10": -0.59, "rev-vdW-DF2": -0.53, "r²SCAN+rVV10 with spin–orbit coupling": -0.62}}], "agreement_of_the_methods": "HSE06, r²SCAN+rVV10 and rev-vdW-DF2 agree on the sign of the formation energy from the elements, and span 0.40 eV, or 12% of the largest. HSE06, screened hybrid, r²SCAN+rVV10 and rev-vdW-DF2 agree on its charge at mid-gap. From the vacuum, the 4 functionals' (0/-1) levels span 0.07 eV, or 3% of HSE06's gap. From the vacuum, the 4 functionals' (-1/-2) levels span 0.22 eV, or 10% of HSE06's gap.", "states": [{"charge": 0, "method": "HSE06", "net_spin_μB": 0, "structure": "One C lies 0.89 Å inwards from a site of Se, with 3 W at 2.01 Å.", "Bader_charges_e": ["C -1.05"], "one_electron_levels_in_the_gap_eV": {"HSE06": ["1.40: empty, 33% on W, 30% on C, 20% on S, 18% on Se"], "r²SCAN+rVV10 with spin–orbit coupling": ["0.77 (×2): empty"]}, "nearest_atoms": ["C 0.00 0.00 -0.63", "W 0.00 -1.82 0.22", "W -1.58 0.91 0.22", "W 1.58 0.91 0.22", "S 0.00 0.00 1.86", "Se -1.57 2.73 -1.53", "Se 1.58 -2.73 -1.53", "Se 3.15 -0.01 -1.53", "Se 1.57 2.73 -1.53", "Se -3.15 -0.01 -1.53", "Se -1.58 -2.73 -1.53", "W 3.23 -1.87 0.15", "W 0.00 3.73 0.15", "W -3.23 -1.87 0.15"]}, {"charge": -1, "method": "HSE06", "net_spin_μB": 1, "structure": "One C lies 0.73 Å inwards from a site of Se, with 3 W at 2.04 Å.", "largest_moments_μB": ["C 0.47", "S 0.06"], "Bader_charges_e": ["C -1.11"], "one_electron_levels_in_the_gap_eV": {"HSE06": ["0.68: up, filled, 42% on W, 24% on C, 18% on Se, 16% on S", "1.95: down, empty, 36% on W, 26% on C, 19% on S, 19% on Se"], "r²SCAN+rVV10 with spin–orbit coupling": ["0.49: filled", "1.32: empty"]}, "charge_correction_eV": 0.77, "nearest_atoms": ["C 0.00 0.00 -0.80", "W 0.00 -1.78 0.20", "W -1.54 0.89 0.20", "W 1.54 0.89 0.20", "S 0.00 0.00 1.87", "Se -1.57 2.72 -1.54", "Se 1.57 -2.72 -1.54", "Se 3.14 0.00 -1.54", "Se 1.57 2.72 -1.54", "Se -3.14 0.00 -1.54", "Se -1.57 -2.72 -1.54", "W 3.22 -1.86 0.14", "W 0.00 3.72 0.14", "W -3.22 -1.86 0.14"]}, {"charge": -2, "method": "HSE06", "net_spin_μB": 0, "structure": "One C lies 0.67 Å inwards from a site of Se, with 3 W at 2.02 Å.", "Bader_charges_e": ["C -1.21"], "one_electron_levels_in_the_gap_eV": {"HSE06": ["1.27: filled, 39% on W, 26% on C, 19% on Se, 17% on S"], "r²SCAN+rVV10 with spin–orbit coupling": ["0.96 (×2): filled"]}, "charge_correction_eV": 3.11, "nearest_atoms": ["C 0.00 0.00 -0.87", "W 0.00 -1.72 0.18", "W 1.49 0.86 0.18", "W -1.49 0.86 0.18", "S 0.00 0.00 1.91", "Se -1.58 2.71 -1.55", "Se -3.14 0.01 -1.55", "Se -1.56 -2.73 -1.55", "Se 1.56 -2.73 -1.55", "Se 3.14 0.01 -1.55", "Se 1.58 2.71 -1.55", "W 0.00 3.71 0.13", "W -3.21 -1.86 0.13", "W 3.21 -1.86 0.13"]}], "run_times": ["r²SCAN+rVV10 single point in our DFT code (48 atoms): 16 s on 4 vCPUs (AMD EPYC).", "r²SCAN+rVV10 rough relaxations of the search, up to eight in turn, in our DFT code, 14 runs (48 atoms): 34 to 1,354 s each on 4 vCPUs (AMD EPYC, Intel Xeon).", "relaxations with a learned potential, and not DFT (48 atoms): 10 s on one shared H100.", "relaxations with the learned potential PET-MAD, and not DFT (48 atoms): 79 s on 16 vCPUs (Intel Xeon).", "r²SCAN+rVV10 single point in our DFT code, 5 runs (108 atoms): 33 to 165 s each on 16 vCPUs (AMD EPYC, Intel Xeon).", "r²SCAN+rVV10 relaxation in our DFT code, 7 runs (108 atoms): 103 to 310 s each on 16 vCPUs (AMD EPYC, Intel Xeon, Intel Xeon 6975P-C).", "HSE06 single point in our DFT code (108 atoms): 14 s on one H200.", "HSE06 relaxation in our DFT code, 2 runs (108 atoms): 253 to 515 s each on 16 vCPUs (AMD EPYC 9755).", "HSE06 relaxation in our DFT code, 4 runs (108 atoms): 14 to 33 s each on one H100.", "HSE06 search for a lower electronic state in our DFT code, 3 runs (108 atoms): 30 to 66 s each on one H100.", "r²SCAN+rVV10 search for a lower electronic state in our DFT code, 3 runs (108 atoms): 430 to 919 s each on 16 vCPUs (Intel Xeon).", "screened hybrid single point in our DFT code (108 atoms): 34 s on one H200.", "screened hybrid single point with a search for a lower electronic state in our DFT code, 3 runs (108 atoms): 42 to 79 s each on one H100.", "rev-vdW-DF2 single point in our DFT code (108 atoms): 26 s on 16 vCPUs (AMD EPYC).", "rev-vdW-DF2 relaxation with a search for a lower electronic state in our DFT code, 3 runs (108 atoms): 57 to 408 s each on 16 vCPUs (AMD EPYC, Intel Xeon).", "r²SCAN+rVV10 spin–orbit single point in our DFT code (108 atoms): 15 s on one H200.", "r²SCAN+rVV10 spin–orbit single point with a search for a lower electronic state in our DFT code, 3 runs (108 atoms): 20 to 29 s each on one H100."]}